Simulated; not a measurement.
{"formula": "Ti2Zn17", "space_group": "R-3m", "property": "relaxed structure and formation energy", "method": {"name": "r²SCAN", "program": "dft", "known_error": "On alloys and other crystals with few anions or none in our tests, it missed measured formation enthalpies by 0.05 eV per atom and volumes by 1.5% on average. Its competing phases and elements may have used any of our builds. Put on one zero, their energies agreed within 0.13 meV per atom in nine of ten, but about one magnetic run in fifty ended in another state."}, "notes": ["A learned potential took the relaxation's first steps, and DFT finished it. No distortion of lower symmetry was looked for, except any that an order of spins or orbitals brings, so the crystal may be unstable against one.", "The hull is built from a list of measured and predicted phases of these elements, in the same method. Most of those were relaxed by a learned potential and then loosely by DFT, which in a few left the potential's cell as it was.", "In our tests the cohesive energies of 22 transition metals missed by 0.4 eV per atom on average, and a compound carries its elements' errors in proportion.", "The states at the Fermi level are averaged over about 0.1 eV.", "A label such as Zn1 counts that element's sites, in the structure's order.", "The formation energy is relative to ω-Ti (lower in r²SCAN than its usual form) and hcp Zn.", "r²SCAN can give a metal moments that are too large, or that the real one lacks, and can choose the wrong order."], "caution": "Some of these results are doubtful; see the notes after them.", "structure": {"cell": {"a": 8.614, "c": 12.765}, "sites": [["Ti", "6c", 0, 0, 0.3273], ["Zn", "6c", 0, 0, 0.1011], ["Zn", "9d", 0.5, 0, 0.5], ["Zn", "18f", 0.3087, 0, 0], ["Zn", "18h", 0.1607, 0.8393, 0.4849]], "relaxed_in": "r²SCAN", "before_relaxation": {"source": "a calculated one from the Alexandria database", "space_group": "R-3m", "cell": {"a": 8.75, "c": 12.93}, "sites": [["Ti", "6c", 0, 0, 0.3287], ["Zn", "6c", 0, 0, 0.102], ["Zn", "9d", 0.5, 0, 0.5], ["Zn", "18f", 0.3084, 0, 0], ["Zn", "18h", 0.1601, 0.8399, 0.4839]]}}, "values": {"formation_energy_eV_per_atom": -0.073, "energy_above_hull_meV_per_atom": 38, "cohesive_energy_eV_per_atom": 1.88, "band_gap_eV": 0.0, "states_at_fermi_level_per_eV_per_atom": 0.32, "unenhanced_sommerfeld_coefficient_mJ_per_K2_per_mol_of_atoms": 0.76, "density_g_per_cm3": 7.33, "volume_Å3_per_atom": 14.39, "magnetic_order": "antiferromagnetic", "kind_of_order_is_decided_in_this_method": true, "net_moment_μB_per_formula_unit": 0.0, "dimensions_of_bonding": 3, "is_polar": false, "nearest_neighbours_Å": {"Zn–Zn": 2.43, "Ti–Zn": 2.89}, "neighbours": {"Ti": "19 Zn at 2.89 to 3.39 Å", "Zn1": "13 Zn at 2.58 to 2.96 Å and 1 Ti at 2.89 Å", "Zn2": "10 Zn (4 at 2.52, 4 at 2.54 and 2 at 2.62 Å) and 2 Ti at 3.22 Å [icosahedron]", "Zn3": "10 Zn at 2.52 to 2.96 Å and 2 Ti at 2.98 Å", "Zn4": "9 Zn at 2.43 to 2.77 Å and 3 Ti (1 at 3.13, 1 at 3.18 and 1 at 3.39 Å)"}, "lowest_mixture_of_other_formulas": [{"formula": "Ti5Zn39", "space_group": "C2/m", "share_of_atoms": 0.847, "formation_energy_eV_per_atom": -0.119, "structure_is_by_analogy": true}, {"formula": "TiZn16", "space_group": "Cmcm", "share_of_atoms": 0.153, "formation_energy_eV_per_atom": -0.068, "structure_is_from": "the Materials Project"}], "energy_above_that_mixture_meV_per_atom": 38}, "notes_on_the_results": {"notes": ["Another structure of this formula, one built by analogy with a form of Ti₂Be₁₇, in space group P6_3/mmc, lies 1 meV per atom above the crystal, which counts as a tie, and has nearly the same volume.", "The relaxed crystal is itself among the listed phases, one built by analogy with a form of Ti₂Be₁₇."]}, "run_times": {"relaxation_and_ground_state": ["The learned potential PET-MAD, first guess at the structure, which DFT may not use (19 atoms): 13 s on 4 vCPUs (AMD EPYC).", "r²SCAN single point, 6 runs (19 atoms): from 19 s (112 k-points, light settings) to 74 s (112 k-points, spin-polarised, light settings) on 4 vCPUs (Intel Xeon), summing to 4.0 min.", "r²SCAN single point, 11 runs: from 9 s (19 atoms, 128 k-points, spin-polarised, light settings) to 48 s (19 atoms, 400 k-points, spin-polarised) on 16 vCPUs (Intel Xeon), summing to 5.5 min.", "r²SCAN relaxation, 3 runs (19 atoms): from 12 s (175 k-points, 2 steps) to 32 s (400 k-points, 4 steps) on 16 vCPUs (Intel Xeon), summing to 60 s.", "r²SCAN single point (19 atoms, 112 k-points, spin-polarised, light settings): 6.3 min on 4 vCPUs (Intel Xeon).", "r²SCAN single point with band energies (38 atoms, 196 k-points, bands at 60 k-points, spin-polarised): 92 s on 16 vCPUs (Intel Xeon).", "Together these used 2.8 vCPU-hours."]}}